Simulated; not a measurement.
{"formula": "Sb2Te", "space_group": "Cmcm", "property": "phonon-limited electrical resistivity", "method": {"name": "An attempt at harmonic phonons and their coupling to the electrons by linear response in r²SCAN, without spin–orbit coupling, and then at the Boltzmann equation, whose result our own script scales to the converged plasma energy", "program": "dft", "known_error": "In our tests, several metals that have been made had an imaginary phonon in PBEsol, and of the 48 that didn't, three had one in r²SCAN."}, "notes": ["The DFT code relaxed the crystal again in r²SCAN, where its volume is 1.8% larger and its cell's proportions change by 4%. Linear response gave its harmonic phonons and their coupling to the electrons, on a mesh that stands for a supercell 11 Å wide. The electrons' smearing of 0.4 eV, with which the phonons were calculated, can hide a weak charge-density wave. For the sums over the Fermi surface, the phonons and their coupling were interpolated onto a much denser mesh.", "The second relaxation and the linear response have no dispersion forces."], "caution": "Some of these results are doubtful; see the notes after them.", "values": {"resistivity_300K_microohm_cm": null}, "structure": {"cell": {"a": 4.396, "b": 13.398, "c": 6.166}, "sites": [["Sb", "4c", 0, 0.0095, 0.25], ["Sb", "4c", 0, 0.6616, 0.25], ["Te", "4c", 0, 0.3356, 0.25]], "relaxed_in": "r²SCAN+rVV10", "starting_structure": "a calculated one from the Alexandria database"}, "ground_state": {"method": "r²SCAN+rVV10", "program": "dft", "energy_above_hull_meV_per_atom": 84, "magnetic_order": "none"}, "notes_on_the_results": {"notes": ["No value is given. In r²SCAN it has an imaginary harmonic phonon, of 3.8i meV at q = (0, 1, 0) in the reciprocal axes of the cell that is given. The crystal may distort, or be held by its atoms' own motion, or the functional may be wrong. A mode this small can also come from too few k-points. In that phonon, Te has 56% of the atoms' mean square displacement and Sb 44%. That displacement is 100% along c. Of the mean square motion between Te and its nearest neighbours (Sb), 13% is along the bonds and the rest across them. There were 3 runs, in which the phonons' mesh, the k-points and the Fermi surface's mesh stood for supercells of the following widths. At 11, 34 and 91 Å, some phonons came out imaginary between the calculated wavevectors, and λ was 0.88. At 13, 39 and 103 Å, a calculated phonon was imaginary, at 1.7i meV. At 18, 37 and 111 Å, a calculated phonon was imaginary, at 3.8i meV. The last run that gave numbers is the one at 11, 34 and 91 Å.", "The run's numbers follow all the same. They may be far off.", "By the Boltzmann equation, phonons give a perfect crystal 25.8 μΩ cm at 300 K, as the inverse of its mean conductivity. It is 27.8 along a, 20.7 along b and 31.3 along c.", "Carriers, in r²SCAN: a plasma energy of 6.84 eV, 0.53 states per eV per atom at the Fermi level, and a root mean square speed of 1.02 × 10⁶ m/s. The plasma energy is a root mean square over directions. It is 6.73 along a, 7.67 along b and 6.02 along c.", "Scattering: λ = 0.88, and λ_tr = 1.04 with each collision counted by how much it turns the current. Half of λ_tr comes from phonons under 9.0 meV. The lifetime, by Drude's formula, is 4.04 fs.", "In μΩ cm, the resistivity is 1207 λ_tr over the square of the plasma energy in eV, times 0.99 for how fully 300 K excites the phonons, and times 0.98 for the rest: the current favours the states that scatter least, and the bands change within kT of the Fermi level. With only the temperature and the phonons' excitation changed, as in Ziman's formula, it rises by 0.341% per K at 300 K, and falls to 5.62 μΩ cm at 77 K, where that formula errs high. Half of the resistivity at 77 K comes from phonons under 8.8 meV.", "The mean free path, weighted by the current, is 4.65 nm. A square wire 8 nm wide along b, the best of three directions at right angles, would have 32.0 μΩ cm, if its walls scatter every electron diffusely. Wires in other directions may differ: in our two tests on cubic metals, they gave up to 7% more in NiAl, and about twice as much in ReO₃.", "By Drude's formula, the resistivity is scaled from the plasma energy on the Fermi surface's mesh to the converged one. The mean free path isn't scaled, and its change with the mesh isn't given. With an eighth of the points on the mesh for the Fermi surface, the resistivity comes out 3% lower, and changes by up to 5% along single directions, and the wire's differs by 1%. The full mesh's density of states is within 3% of the converged one. These numbers are from the run at 11, 34 and 91 Å. At q = (0, 0, 0.5), q = (0, 1, 0), q = (0.5, 0.5, 0) and q = (0.5, 0.5, 0.5) in the reciprocal axes of the cell that is given, where a distortion would double the primitive cell, the phonons are merely interpolated, so an instability there could be missed. The usual correction of the interpolated phonons, from a finer mesh of k-points, couldn't be had, so they are interpolated plainly, which can put λ a fifth or more off.", "The remaining notes are on the crystal's structure and ground state.", "Another structure of this formula, one from the Materials Project in space group P-3m1, whose strongest bonds, judged by their lengths, form layers, lies 80 meV per atom below the crystal."]}, "run_times": {"this_property": ["r²SCAN single point (6 atoms, 48 k-points): 4 s on 4 vCPUs (Intel Xeon).", "r²SCAN relaxation (6 atoms, 192 k-points, 5 steps): 16 s on 4 vCPUs (Intel Xeon).", "r²SCAN relaxation (6 atoms, 480 k-points, 10 steps): 9 s on 16 vCPUs (AMD EPYC).", "r²SCAN DFPT electron–phonon coupling with its ground state, Boltzmann resistivity and Eliashberg equations (6 atoms, 162 k-points, 6-point q-mesh, 3,072-point fine k- and q-mesh): 30 min on 60 vCPUs (Intel Xeon).", "r²SCAN DFPT electron–phonon coupling with its ground state, Boltzmann resistivity and Eliashberg equations, completed despite an imaginary phonon (6 atoms, 405 k-points, 15-point q-mesh, 7,680-point fine k- and q-mesh): 15 min on 60 vCPUs (Intel Xeon).", "r²SCAN DFPT electron–phonon coupling with its ground state, Boltzmann resistivity and Eliashberg equations, stopped early after an imaginary phonon (6 atoms, 288 k-points, 36-point q-mesh): 3.8 min on 60 vCPUs (Intel Xeon).", "Together these used 49 vCPU-hours."]}}